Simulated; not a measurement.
{"film": "amorphous In–Ga–Zn oxide (In:Ga:Zn = 1:1:4)", "defect": "one added H", "method": "Plane-wave PAW DFT in VASP 6.6.1, with the potentials In_d, Ga_d_GW, Zn, O and H, at 450 eV, in a periodic amorphous cell of about 72 metal atoms, made self-consistent at the one k-point (¼, ¼, ¼). Each run begins with a rough one in PBEsol, which in a charged cell gives a BRMIX warning, as it starts from neutral atoms. Every run is a single point at a structure that r²SCAN relaxed in our DFT code, in a cell that a learned potential had quenched. A defect's structure is a minimum from a search about one site. It needn't be the lowest there, nor its charge the stable one. The cell has one defect for about 100 O, and a uniform background cancels any charge. Its O are matched to the perfect film's by the least movement, which also names any vacant site, and a distance from the defect is from the nearest of that site and its H. r²SCAN and LAK are meta-GGAs, and HSE06 is a screened hybrid. A shift is a core electron's binding energy, as XPS sees it, less its element's mean in the perfect cell. An initial-state shift has no hole, and is that of the depth of r²SCAN's 1s level, for the metals too. A shift with the hole comes from the cost in total energy of taking an electron from one atom's O 1s, In 3d, Ga 2p or Zn 2p shell and out of the cell, while the valence electrons relax, without spin, and the atoms and the other core electrons are held. That cost less the 1s level's depth is set against its mean over eight O, or two atoms of that metal, drawn at random from the perfect cell, and the difference is added to the initial-state shift. A defect's cell is aligned with the perfect one on the levels of the half of the atoms that lie furthest from the defect. The atoms described are any hydroxyl's O, the nearest metal to any H on metal and, where electrons are trapped, the nearby metal or pair of metals whose spheres gain most s electrons in r²SCAN. Beside an H, those must also match the metals that hold the electrons in our DFT code. If that leaves no O or no metal, the most changed one is added, which is that within 4 Å whose 1s level the defect moves most, up or down. In, Ga and Zn count as bonded to O within 2.65, 2.35 and 2.5 Å, and to H within 2.45, 2.2 and 2.25, and H to O within 1.3.", "film's_making": "The film is modelled by 6 cubic, periodic and stoichiometric cells of 156 atoms, with no surface and no hydrogen of their own. A learned potential cooled each from a melt, at 10 K/ps from 1,900 to 700 K, at no pressure. 2 more of this film's cells were dropped for beginning to crystallise. r²SCAN relaxed the cells to zero pressure, though a cube keeps a shear stress of about 1 GPa, and aged them: it put a vacancy (neutral, and +2) or a proton at each O, or a hydride beside each metal atom, relaxed, undid that and relaxed again, and kept any form that was over 0.04 eV lower with no O–O or metal–metal bond. A wider search can still find lower ones. A sputtered or ALD film isn't made so, and its structure may differ.", "known_errors": "An initial-state shift can have the wrong sign beside a defect: in our first 450 or so defects, r²SCAN's hole added 0.4 to 1.0 eV at a hydroxyl, and took 0.3 to 1.0 eV from a metal with trapped electrons, 0.2 ± 0.1 from a hydride's metal and 0.1 ± 0.2 from an O beside a vacancy. Beside a charged defect that was alone, with no free carriers, the shifts would be roughly 0.2 eV higher for each positive charge and lower for each negative one, which can be 100% of them, and that isn't added. The few drawn atoms leave the zero of the shifts with a hole unsure by about 0.04 eV, or 8% of a shift of 0.5 eV. In five defects' cells, a cutoff of 600 eV or four k-points moved r²SCAN's shifts by at most 0.01 eV, or 2% of their mean size. Between gases, such shifts were within about 5% of those of PySCF with all electrons, though each metal had only two or three gases. No larger cell was tried, and no second code has repeated a film.", "lab_check": "Against hydroxyls' measured O 1s shifts in eight crystalline hydroxides and oxyhydroxides, r²SCAN's were 14% (0.16 eV) off on average, mostly too small, which passes our bar of 25%. LAK's and HSE06's were 12% off. In amorphous InGaZnO₄, ZnGa₂O₄ and ZnAl₂O₄, seven separations of O 1s from a metal's line, less the same in that metal's own oxide, were 92% (0.23 eV) off in r²SCAN, which misses that bar, though the sources themselves scatter by 0.1 to 0.3 eV. The shifts of metal–metal bonds in GaSe and InSe had the right sign and were 33% too small, but are too few for a test. No shift at a vacancy or a hydride was checked.", "series": "XPS shifts: added H atoms in amorphous In–Ga–Zn oxide (In:Ga:Zn = 1:1:4)", "cell": {"name": "cell 4, site 130", "atoms_with_no_defect": "In12 Ga12 Zn48 O84", "side_Å": 12.52, "film's_density_g/cm³": 5.7}, "charge": "+1", "hydrogen_is": "a hydroxyl", "atoms_within_4_Å_of_the_defect_or_described_below,_by_their_numbers_in_this_cell,_xyz_in_Å": "H 156: 0.00 0.00 0.00; O 84: -0.88 0.42 0.12; O 88: 0.97 -1.26 -1.02; Ga 23: -2.10 -0.87 0.78; Zn 37: -0.75 2.17 1.17; In 4: -0.98 -1.22 -2.06; O 97: -1.61 -2.28 -0.34; Ga 18: 2.27 -0.49 -2.08; O 126: -1.64 -1.63 2.41; O 127: 0.93 3.10 0.85; O 149: -0.80 0.47 -3.32; Ga 22: 1.64 -3.03 -0.73; O 118: 1.95 1.18 -2.73; O 130: -1.50 1.65 2.82; Zn 29: 2.36 0.12 2.74; Zn 27: -0.17 -2.91 2.31; Zn 34: 0.32 2.11 -3.09; O 96: 0.83 -3.58 0.85; O 142: 3.10 -1.42 1.75; O 85: -3.71 -0.01 1.00; O 106: -0.78 3.27 -1.91; O 82: -3.22 -0.88 -1.97; O 116: 0.78 -0.07 3.89", "atoms": [{"line": "O 1s of atom 84", "is": "a hydroxyl's O", "neighbours_(and_how_many_O_each_metal_has)": "Ga at 1.90 Å (4 O), Zn at 2.04 Å (4 O); H at 0.981 Å", "from_the_defect_Å": 0.98, "in_the_perfect_film": "Ga at 1.83 Å (4 O), Zn at 1.93 Å (4 O), In at 2.22 Å (6 O)", "moved_from_there_Å": 0.48, "initial-state_shift_in_r²SCAN_eV": 1.1, "of_which_the_change_from_the_perfect_film_eV": 1.55, "shift_with_the_hole_eV": {"r²SCAN": 1.94, "LAK": 2.08, "HSE06": 2.0}}, {"line": "Ga 2p of atom 23", "is": "the most changed metal within 4 Å", "neighbours": "O at 1.83, 1.86, 1.87 and 1.90 Å; nearest metal In at 3.08 Å", "from_the_defect_Å": 2.41, "in_the_perfect_film": "O at 1.83, 1.86, 1.87 and 1.91 Å; nearest metal In at 2.89 Å", "moved_from_there_Å": 0.06, "initial-state_shift_in_r²SCAN_eV": 0.56, "of_which_the_change_from_the_perfect_film_eV": 0.47, "shift_with_the_hole_eV": {"r²SCAN": 0.59, "LAK": 0.61, "HSE06": 0.61}}], "other_atoms_within_4_Å": {"columns": "the atom (and its neighbours), its distance from the defect in Å, its initial-state shift in r²SCAN, and the change in that from the perfect film, in eV", "rows": ["O 88 (InGa2) 1.89 0.30 0.41", "Zn 37 (4 O) 2.58 -0.04 0.16", "In 4 (5 O, was 6 O) 2.59 0.49 0.47", "O 97 (In2GaZn) 2.82 0.20 0.39", "Ga 18 (4 O) 3.12 -0.40 0.12", "O 126 (InGaZn2) 3.34 0.81 0.08", "O 127 (In2Zn) 3.35 -0.16 0.09", "O 149 (In2Zn2) 3.45 0.23 0.12", "Ga 22 (4 O) 3.53 -0.08 0.15", "O 118 (GaZn2) 3.56 -0.22 0.05", "O 130 (InZn2) 3.59 -0.54 0.01", "Zn 29 (4 O) 3.62 0.33 0.03", "Zn 27 (4 O) 3.72 0.68 0.01", "Zn 34 (4 O) 3.75 -0.37 0.05", "O 96 (InGaZn, was InGaZn2) 3.77 -0.19 -0.01", "O 142 (InGaZn) 3.83 -0.09 0.08", "O 85 (InGaZn) 3.84 0.38 0.27", "O 106 (InZn3) 3.87 -0.19 0.10", "O 82 (In3Zn) 3.88 -0.12 0.18", "O 116 (InGaZn2) 3.97 0.82 0.08"]}, "initial-state_shifts_in_r²SCAN_of_the_cell's_83_O_other_than_a_hydroxyl's": {"mean_change_from_the_perfect_film_of_the_13_within_4_Å_eV": 0.14, "greatest_eV": {"here": 1.44, "at_the_same_sites_in_the_perfect_film": 1.42}, "number_over_+0.8_eV": {"here": 3, "at_the_same_sites_in_the_perfect_film": 3}}, "rough_addition_to_the_shifts_beside_the_defect_if_it_were_alone,_with_no_background_or_free_carriers,_as_a_point_charge_in_the_film's_calculated_static_permittivity_eV": 0.22, "mean_seconds_for_one_hole_on_16_vCPUs,_with_the_last_two_starting_from_r²SCAN's_orbitals": {"the start in PBEsol": 228, "r²SCAN": 423, "LAK": 400, "HSE06": 2281}, "run_times": ["r²SCAN ground state, with core levels and field gradients, in VASP, 2 runs (156 to 157 atoms): 666 to 682 s each on 16 vCPUs (AMD EPYC).", "single points with a core hole in r²SCAN, then LAK, then HSE06, in VASP, 2 runs (157 atoms): 3,144 to 3,526 s each on 16 vCPUs (AMD EPYC, Intel Xeon).", "LAK ground state, with core levels and field gradients, in VASP (157 atoms): 687 s on 16 vCPUs (Intel Xeon).", "HSE06 ground state, with core levels and field gradients, in VASP (157 atoms): 2,967 s on 16 vCPUs (AMD EPYC)."]}